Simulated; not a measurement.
{"formula": "Hf3Te4", "space_group": "C2/m", "property": "electric field gradients and quadrupole couplings", "method": {"name": "r²SCAN+rVV10", "program": "dft", "known_error": "In our tests on 74 crystals, 83 quadrupole couplings of various elements lay typically 10% from the measured ones, and within 25% four times in five, though small ones can be far off."}, "notes": ["The gradients are for atoms at rest. Vzz is the tensor's principal value of largest size. A coupling is the size of eQVzz/h, for the isotope's tabulated quadrupole moment Q (Stone, IAEA, INDC(NDS)-0833, 2021). A site's number counts its element's sites in the structure's order.", "Spin–orbit coupling is left out, which can move the gradients at and beside Hf and Te. In our tests it moved some heavy elements' by next to nothing, and Bi's in Bi₂Se₃ by over half."], "caution": "Some of these results are doubtful; see the notes after them.", "structure": {"cell": {"a": 14.946, "b": 3.885, "c": 7.227, "beta": 118.86}, "sites": [["Hf", "2a", 0, 0, 0], ["Hf", "4i", 0.2488, 0, 0.3065], ["Te", "4i", 0.1014, 0, 0.4494], ["Te", "4i", 0.3629, 0, 0.0393]], "relaxed_in": "r²SCAN+rVV10", "starting_structure": "a calculated one from the Alexandria database"}, "values": {"sites": {"Hf1": {"Vzz_1e21_V_per_m2": -19.9, "asymmetry": 0.99, "isotope": "177Hf", "quadrupole_coupling_size_MHz": 1621, "highest_NQR_line_MHz": 311}, "Hf2": {"Vzz_1e21_V_per_m2": -10.4, "asymmetry": 0.27, "Vzz_axis": "at 43° to its shortest bond (to Te)", "isotope": "177Hf", "quadrupole_coupling_size_MHz": 849, "highest_NQR_line_MHz": 181}, "Te1": {"Vzz_1e21_V_per_m2": -7.48, "asymmetry": 0.78}, "Te2": {"Vzz_1e21_V_per_m2": -5.04, "asymmetry": 0.73}}}, "ground_state": {"method": "r²SCAN+rVV10", "program": "dft", "energy_above_hull_meV_per_atom": 21, "magnetic_order": "none"}, "notes_on_the_results": {"notes": ["At Te1 and Te2, a coarser mesh of k-points may change the gradient by up to a quarter, or by 0.04 × 10²¹ V/m² where it is small.", "Where the asymmetry is near 1, Vzz's sign and axis say little.", "The remaining notes are on the crystal's structure and ground state.", "Another structure of this formula, one from OQMD in space group P6_3/m, lies 6 meV per atom below the crystal."]}, "run_times": {"this_property": ["r²SCAN+rVV10 single point with electric field gradients, 2 runs (7 atoms): 20 s (1,080 k-points) and 35 s (2,304 k-points) on 16 vCPUs (AMD EPYC)."]}}